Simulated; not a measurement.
{"formula": "CuAgZn", "space_group": "Imm2", "property": "plasma frequency and Fermi velocity", "method": {"name": "r²SCAN", "program": "The DFT code and BoltzTraP2 26.3.1", "known_error": "In our tests on 28 metals, its plasma frequencies missed the measured ones by 13% in the median and were mostly too high, most of all in the magnets Fe and FeSn, at 1.7 and 2.6 times the measured."}, "notes": ["BoltzTraP2 interpolated the bands from 766 irreducible k-points. The sums over the Fermi surface are at 300 K, without spin–orbit coupling. The plasma frequency is Drude's, unscreened. All electrons are taken to have one mean free path λ, which isn't calculated. Correlations that make electrons heavier are left out."], "values": {"plasma_frequency_eV": 8.85, "rms_fermi_velocity_1e5_m_per_s": 13.0, "resistivity_times_mean_free_path_1e-16_ohm_m2": 8.29, "lowest_plasma_frequency_eV": 8.09, "highest_plasma_frequency_eV": 9.22, "resistivity_times_mean_free_path_along_best_axis_1e-16_ohm_m2": 7.7, "resistivity_times_mean_free_path_along_worst_axis_1e-16_ohm_m2": 9.68}, "structure": {"cell": {"a": 2.992, "b": 3.036, "c": 9.298}, "sites": [["Cu", "2a", 0, 0, 0], ["Ag", "2a", 0, 0, 0.3214], ["Zn", "2a", 0, 0, 0.6396]], "relaxed_in": "r²SCAN", "starting_structure": "a calculated one from the Alexandria database"}, "ground_state": {"method": "r²SCAN", "program": "dft", "energy_above_hull_meV_per_atom": 63, "magnetic_order": "none"}, "notes_on_the_results": {"notes": ["The plasma frequency is 9.22 eV along a, 9.19 along b and 8.09 along c, with a root mean square of 8.85. On their own k-mesh, these sums have 0.25 states per eV and atom at the Fermi level.", "The resistivity times λ is 7.70 × 10⁻¹⁶ Ω m² along a, 7.76 along b and 9.68 along c, with a harmonic mean of 8.29.", "The remaining notes are on the crystal's structure and ground state.", "The crystal's structure is within 0.1 Å of space group I4mm."]}, "run_times": {"this_property": ["r²SCAN single point with band energies, 3 runs (3 atoms, 972 k-points): from 23 s (bands at 278 k-points) to 28 s (bands at 766 k-points) on 4 vCPUs (Intel Xeon), summing to 74 s.", "BoltzTraP2, band interpolation and Boltzmann transport, 2 runs (3 atoms, 3 bands): 11 s (278 irreducible k-points) and 14 s (766 irreducible k-points) on 4 vCPUs (AMD EPYC).", "Together these used 6.6 vCPU-minutes."]}}